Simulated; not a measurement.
{"formula": "Ca2Ir3Ga", "space_group": "R-3m", "property": "relaxed structure and formation energy", "method": {"name": "r²SCAN", "program": "dft", "known_error": "On alloys and other crystals with few anions or none in our tests, it missed measured formation enthalpies by 0.05 eV per atom and volumes by 1.5% on average. Its competing phases and elements may have used any of our builds. Put on one zero, their energies agreed within 0.13 meV per atom in nine of ten, but about one magnetic run in fifty ended in another state."}, "notes": ["A learned potential took the relaxation's first steps, and DFT finished it. No distortion of lower symmetry was looked for, except any that an order of spins or orbitals brings, so the crystal may be unstable against one.", "The values with spin–orbit coupling rest on a further run, with no atom moved. All the others leave it out.", "The hull is built from a list of measured and predicted phases of these elements, in the same method. Most of those were relaxed by a learned potential and then loosely by DFT, which in a few left the potential's cell as it was.", "In our tests the cohesive energies of 22 transition metals missed by 0.4 eV per atom on average, and a compound carries its elements' errors in proportion.", "The states at the Fermi level are averaged over about 0.1 eV.", "The formation energy is relative to fcc Ca, fcc Ir and α-Ga.", "Our list of phases has no other structure of this formula, so none was compared."], "caution": "Some of these results are doubtful; see the notes after them.", "values": {"formation_energy_eV_per_atom": -0.59, "energy_above_hull_meV_per_atom": 18, "cohesive_energy_eV_per_atom": 5.32, "band_gap_eV": 0.0, "states_at_fermi_level_per_eV_per_atom": 0.65, "unenhanced_sommerfeld_coefficient_mJ_per_K2_per_mol_of_atoms": 1.53, "density_g_per_cm3": 11.31, "volume_Å3_per_atom": 17.78, "magnetic_order": "none", "formation_energy_with_spin_orbit_eV_per_atom": -0.589, "band_gap_with_spin_orbit_eV": 0.0, "states_at_fermi_level_with_spin_orbit_per_eV_per_atom": 0.85, "dimensions_of_bonding": 3, "is_polar": false, "nearest_neighbours_Å": {"Ir–Ga": 2.59, "Ca–Ir": 3.02}, "neighbours": {"Ca": "9 Ir (3 at 3.02 and 6 at 3.14 Å), 4 Ca (1 at 3.07 and 3 at 3.33 Å) and 3 Ga at 3.20 Å", "Ir": "2 Ga at 2.59 Å, 4 Ir at 2.74 Å and 6 Ca (2 at 3.02 and 4 at 3.14 Å) [icosahedron]", "Ga": "6 Ir at 2.59 Å and 6 Ca at 3.20 Å [icosahedron]"}, "lowest_mixture_of_other_formulas": [{"formula": "CaIr2", "space_group": "P6_3/mmc", "share_of_atoms": 0.5, "formation_energy_eV_per_atom": -0.545, "structure_is_by_analogy": true}, {"formula": "CaIrGa", "space_group": "Pnma", "share_of_atoms": 0.5, "formation_energy_eV_per_atom": -0.673, "structure_is_from": "OQMD"}], "energy_above_that_mixture_meV_per_atom": 18}, "structure": {"cell": {"a": 5.474, "c": 12.329}, "sites": [["Ca", "6c", 0, 0, 0.3755], ["Ir", "9d", 0.5, 0, 0.5], ["Ga", "3a", 0, 0, 0]], "relaxed_in": "r²SCAN", "before_relaxation": {"source": "a calculated one from the Alexandria database", "space_group": "R-3m", "cell": {"a": 5.511, "c": 12.483}, "sites": [["Ca", "6c", 0, 0, 0.3757], ["Ir", "9d", 0.5, 0, 0.5], ["Ga", "3a", 0, 0, 0]]}}, "notes_on_the_results": {"notes": ["The relaxed crystal is itself among the listed phases, one from Alexandria.", "No lower state came from starting with parallel or opposed spins. The first, coarse run had moments, which died in the relaxation.", "Spin–orbit coupling's change in the states at the Fermi level is so large that it may come from a sharp peak in the density of states, and is then unreliable."]}, "run_times": {"relaxation_and_ground_state": ["The learned potential PET-MAD, first guess at the structure, which DFT may not use (6 atoms): 14 s on 4 vCPUs (AMD EPYC).", "r²SCAN single point, 10 runs: from 6 s (6 atoms, 7×7×7 k-mesh, light settings) to 19 s (6 atoms, 7×7×7 k-mesh, spin-polarised, light settings) on 4 vCPUs (AMD EPYC), summing to 1.8 min.", "r²SCAN single point, 3 runs (12 atoms, spin-polarised, light settings): from 13 s to 15 s (both of those: 200 k-points) on 16 vCPUs (AMD EPYC), summing to 43 s.", "r²SCAN relaxation, 2 runs (6 atoms, 7×7×7 k-mesh, spin-polarised, 5 steps): 11 to 12 s each on 16 vCPUs (AMD EPYC).", "r²SCAN single point with band energies (6 atoms, 484 k-points, bands at 247 k-points): 20 s on 4 vCPUs (AMD EPYC).", "r²SCAN single point with density of states (6 atoms, 243 k-points, 1,944-point k-mesh for the density of states): 15 s on 4 vCPUs (AMD EPYC).", "r²SCAN+SOC single point with density of states (6 atoms, 243 k-points, 1,944-point k-mesh for the density of states): 18 s on 16 vCPUs (AMD EPYC).", "Together these used 33 vCPU-minutes."]}}